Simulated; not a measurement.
{"formula": "CrNiAs", "space_group": "Pnma", "property": "relaxed structure and formation energy", "method": {"name": "r²SCAN", "program": "dft", "known_error": "On magnetic metals in our tests, it missed measured formation enthalpies by 0.08 eV per atom and volumes by 2% on average. Its competing phases and elements may have used any of our builds. Put on one zero, their energies agreed within 0.13 meV per atom in nine of ten, but about one magnetic run in fifty ended in another state."}, "notes": ["A learned potential took the relaxation's first steps, and DFT finished it. No distortion of lower symmetry was looked for, except any that an order of spins or orbitals brings, so the crystal may be unstable against one.", "The hull is built from a list of measured and predicted phases of these elements, in the same method. Most of those were relaxed by a learned potential and then loosely by DFT, which in a few left the potential's cell as it was.", "In our tests the cohesive energies of 22 transition metals missed by 0.4 eV per atom on average, and a compound carries its elements' errors in proportion.", "The states at the Fermi level are averaged over about 0.1 eV.", "r²SCAN puts the magnetic metals Cr, Fe and Co too low in energy beside many of their compounds, so one that has been made can seem unstable, most of all where that element is among its competing phases. In our tests, the formation energies of CoSb, Co₂P, Zr₂Co, HfCo₂, FeGe, FeSi and Cr₃Si lay about 0.1 to 0.2 eV per atom above measured ones, but those of Pt's alloys with Cr or Fe (CrPt₃, FePt, FePt₃ and Fe₃Pt) lay about as far below.", "r²SCAN can give a metal moments that are too large, or that the real one lacks, and can choose the wrong order.", "r²SCAN's large moments on Cr made several metals' volumes over 5% too large in our tests."], "values": {"formation_energy_eV_per_atom": -0.338, "energy_above_hull_meV_per_atom": 0, "cohesive_energy_eV_per_atom": 4.01, "band_gap_eV": 0.0, "states_at_fermi_level_per_eV_per_atom": 0.2, "unenhanced_sommerfeld_coefficient_mJ_per_K2_per_mol_of_atoms": 0.46, "density_g_per_cm3": 7.67, "volume_Å3_per_atom": 13.4, "magnetic_order": "ferromagnetic", "kind_of_order_is_decided_in_this_method": true, "net_moment_μB_per_formula_unit": 3.06, "dimensions_of_bonding": 3, "is_polar": false, "nearest_neighbours_Å": {"Ni–As": 2.32, "Cr–As": 2.53}, "neighbours": {"Cr": "5 As (1 at 2.53, 2 at 2.59 and 2 at 2.65 Å), 6 Ni at 2.81 to 2.99 Å and 2 Cr at 3.10 Å", "Ni": "4 As (1 at 2.32, 2 at 2.36 and 1 at 2.41 Å), 2 Ni at 2.64 Å and 6 Cr at 2.81 to 2.99 Å [NiAs₄ tetrahedron, angles 98 to 116°]", "As": "4 Ni (1 at 2.32, 2 at 2.36 and 1 at 2.41 Å) and 5 Cr (1 at 2.53, 2 at 2.59 and 2 at 2.65 Å)"}, "lowest_mixture_of_other_formulas": [{"formula": "CrAs", "space_group": "P6_3/mmc", "share_of_atoms": 0.667, "formation_energy_eV_per_atom": -0.404, "structure_is_from": "the Materials Project"}, {"formula": "Ni", "share_of_atoms": 0.333}], "energy_above_that_mixture_meV_per_atom": -68}, "measured": ["Measured on CrNiAs (P-62m): net moment 0.37 μB/atom (at 4.2 K, from magnetisation, by an Arrott plot, on a polycrystal).", "Measured on CrNiAs (P-62m): saturation moment per atom 0.3713 μB (powder, 4.2 K, SQUID magnetometry).", "Measured on CrNiAs (P-62m): volume 13.09 Å³/atom (diffraction)."], "structure": {"cell": {"a": 6.221, "b": 3.663, "c": 7.056}, "sites": [["Cr", "4c", 0.0341, 0.25, 0.1744], ["Ni", "4c", 0.1355, 0.25, 0.5618], ["As", "4c", 0.2558, 0.25, 0.8731]], "relaxed_in": "r²SCAN", "before_relaxation": {"source": "a calculated one from the Open Quantum Materials Database", "space_group": "Pnma", "cell": {"a": 6.12, "b": 3.682, "c": 7.104}, "sites": [["Cr", "4c", 0.0348, 0.25, 0.1736], ["Ni", "4c", 0.137, 0.25, 0.5594], ["As", "4c", 0.2525, 0.25, 0.8718]]}}, "notes_on_the_results": {"notes": ["Through its 5 As, Cr shares edges with 6 Cr and 6 Ni, and corners with 8 Cr (Cr–As–Cr 135 to 140°) and 8 Ni. Through its 4 As, Ni shares edges with 6 Cr and 2 Ni, and corners with 8 Cr and 8 Ni (Ni–As–Ni 102 to 129°).", "The formation energy is relative to antiferromagnetic bcc Cr, ferromagnetic fcc Ni and black As (not its usual form).", "Another structure of this formula, a measured one (COD 1008978) in space group P-62m, lies 2 meV per atom above the crystal, which counts as a tie, and has nearly the same volume.", "The relaxed crystal is itself among the listed phases, one built by analogy with a form of MnNiAs.", "Its electrons could fill whole bands, but these overlap the next by at least 0.98 eV."]}, "run_times": {"relaxation_and_ground_state": ["The learned potential PET-OMat, first guess at the structure, which DFT may not use (12 atoms): 11 s on 4 vCPUs (AMD EPYC).", "r²SCAN single point, 2 runs (spin-polarised): 14 s (12 atoms, 60 k-points) and 27 s (24 atoms, 30 k-points) on 4 vCPUs (AMD EPYC).", "r²SCAN single point, 21 runs (spin-polarised): from 8 s (12 atoms, 280 k-points, light settings) to 2.0 min (24 atoms, 294 k-points) on 16 vCPUs, summing to 9.1 min.", "r²SCAN relaxation, 5 runs (spin-polarised): from 23 s (12 atoms, 240 k-points, 6 steps) to 92 s (24 atoms, 120 k-points, 7 steps) on 16 vCPUs (AMD EPYC), summing to 4.0 min.", "r²SCAN single point with band energies (12 atoms, 540 k-points, bands at 254 k-points, spin-polarised): 23 s on 16 vCPUs (AMD EPYC).", "Together these used 3.7 vCPU-hours."]}}